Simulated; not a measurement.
{"formula": "Ni3S2", "space_group": "R32", "property": "surface energy and work function", "of": {"face": "(0 1 -1 2)", "termination": "half a plane of S, with Ni at 0.68 Å beneath it as cut"}, "method": {"name": "r²SCAN on a slab", "program": "dft", "known_error": "In our r²SCAN tests, work functions were 0.2 eV too low on average and up to 0.7 (37 faces of 16 crystals), and five elements' mean surface energies within 21% of measurement; compounds' are untested."}, "notes": ["The slab has no spin, so any moment that Ni would take up at the face is left out.", "The surface stress is rough: in our test on one face of a metal, it went from 0.8 to 1.9 N/m with the mesh and the thickness.", "The cut leaves half of one plane on each side, and a face that ends in a whole plane can have very different values.", "The cut breaks 17.5 Ni–S (2.24 Å) and 8.7 Ni–Ni (2.48 Å) bonds per nm², for the two new faces together.", "The slab is bare and stoichiometric. A learned potential (PET-OMat) chose its cut and starting positions, from which r²SCAN relaxed it. A reconstruction may have been missed, and no other thickness was tried."], "structure": {"cell": {"a": 5.676, "c": 7.06}, "sites": [["Ni", "9d", 0.7449, 0, 0], ["S", "6c", 0, 0, 0.2455]], "relaxed_in": "r²SCAN", "starting_structure": "a measured one from the Crystallography Open Database", "slab": {"atoms": 25, "thickness_A": 14.3, "surface_cell": {"a": 4.03, "b": 5.68, "gamma": 90.0}}}, "values": {"surface_energy_J_per_m2": 1.08, "work_function_eV": 5.02, "tensile_surface_stress_averaged_over_directions_N_per_m": 0.5, "outer_atoms_move_out_from_slab_middle_A": {"S": -0.05}}, "ground_state": {"method": "r²SCAN", "program": "dft", "energy_above_hull_meV_per_atom": 0, "magnetic_order": "none"}, "notes_on_the_results": {"notes": ["Another cut of this face gives 1.09 J/m², as the mean of its two sides.", "Another cut of this face gives 1.0 J/m², as the mean of its two sides."]}, "run_times": {"this_property": ["The learned potential PET-OMat, first guess at the structure, which DFT may not use (5 atoms): 10 s on 4 vCPUs (AMD EPYC).", "The learned potential PET-OMat, screening and relaxations of candidate slabs, 3 runs (at most 112 atoms): from 63 s (1 face) to 5.0 min (12 faces) on 16 vCPUs (AMD EPYC), summing to 8.2 min.", "r²SCAN relaxation in a fixed cell, 6 runs (cell with vacuum): from 28 s (20 atoms, 81 k-points, 4 steps) to 2.9 min (60 atoms, 36 k-points, 6 steps) on 16 vCPUs (AMD EPYC), summing to 10 min.", "r²SCAN single point, 9 runs: from 33 s (20 atoms, 196 k-points, cell with vacuum) to 4.3 min (50 atoms, 70 k-points, cell with vacuum) on 16 vCPUs (AMD EPYC), summing to 14 min.", "r²SCAN single point, 3 runs (5 atoms): from 59 s (3,332 k-points) to 1.9 min (3,220 k-points) on 4 vCPUs (AMD EPYC), summing to 4.7 min.", "Together these used 8.8 vCPU-hours.", "These runs were for 6 cuts of its faces together."]}}